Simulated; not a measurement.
{"formula": "SrSb2F12", "space_group": "C2", "property": "band gap under pressure", "method": {"name": "r²SCAN+rVV10, from cells of slightly less and more volume with the shape and atoms relaxed, at 0 K", "program": "dft", "known_error": "In our tests of r²SCAN on nine mostly stiff crystals without moments, the gap's dE/d ln V was on average 1.0 eV from the measured one and its dE/dP 7 meV per GPa, though a soft crystal's error per GPa can be many times that."}, "notes": ["Its molecules, chains or layers are only weakly bound to one another, so the modulus, and any slope per GPa, is rough.", "The slopes leave out spin–orbit coupling, which can change them.", "The remaining notes are on the crystal's structure and ground state.", "The gap of a halide in r²SCAN+rVV10 is typically 25 to 35% too narrow, by our tests."], "caution": "Some of these results are doubtful; see the notes after them.", "structure": {"cell": {"a": 5.233, "b": 8.953, "c": 9.704, "beta": 100.85}, "sites": [["Sr", "2a", 0, 0, 0], ["Sb", "4c", 0.0968, 0.6645, 0.2809], ["F", "4c", 0.0723, 0.5156, 0.8521], ["F", "4c", 0.1104, 0.8017, 0.8509], ["F", "4c", 0.1663, 0.1791, 0.8513], ["F", "4c", 0.1815, 0.6529, 0.6251], ["F", "4c", 0.2004, 0.0131, 0.625], ["F", "4c", 0.2334, 0.325, 0.6215]], "relaxed_in": "r²SCAN+rVV10", "starting_structure": "a guess, made by putting other elements into another crystal's structure, and relaxing or resizing it with learned potentials"}, "values": {"gap_slope_with_pressure_meV_per_GPa": -64.8, "gap_slope_with_log_volume_eV": 1.05, "least_direct_gap_slope_with_log_volume_eV": 0.9, "hydrostatic_bulk_modulus_GPa": 16.3}, "ground_state": {"method": "r²SCAN+rVV10", "program": "dft", "energy_above_hull_meV_per_atom": 33, "band_gap_eV": 5.78, "band_gap_with_spin_orbit_eV": 5.78, "magnetic_order": "none"}, "notes_on_the_results": {"notes": ["With 2% less and more volume (steps of 0.02 in ln V), and the shape and atoms relaxed, the pressure changes by +0.36 and −0.29 GPa, which is a bulk modulus of 16.3 GPa. Each 1% of volume changes a by 0.43%, b by 0.41% and c by 0.16%, and the angles too.", "The r²SCAN+rVV10 gap changes by −21 meV when squeezed and by +22 meV when stretched, so dE/d ln V is 1.05 eV and dE/dP is −64.8 meV per GPa.", "The least direct gap changes by −17 meV when squeezed and by +19 meV when stretched, so its dE/d ln V is 0.90 eV and its dE/dP is −55.5 meV per GPa.", "A slope of under 1 eV in the volume is within the method's error, so even its sign is unsure.", "The remaining notes are on the crystal's structure and ground state.", "The crystal's relaxation began in space group P1 with 15 atoms in the primitive cell, and ended within 0.03 Å of the higher symmetry of space group C2.", "The crystal lies 33 meV per atom above another structure of this formula, one built by analogy with a form of AgSb₂F₁₂, in space group P-1."]}, "run_times": {"this_property": ["r²SCAN+rVV10 relaxation in a fixed cell, 11 runs (15 atoms, 196 k-points): from 22 s (1 step) to 50 s (6 steps) on 16 vCPUs (AMD EPYC), summing to 7.3 min.", "r²SCAN+rVV10 single point with band energies, 3 runs (15 atoms, 60 k-points): from 13 s (bands at 71 k-points) to 16 s (bands at 93 k-points) on 16 vCPUs (AMD EPYC), summing to 43 s.", "Together these used 2.1 vCPU-hours."]}}